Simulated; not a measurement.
{"formula": "BaAu2GeSe2S2", "space_group": "C2", "property": "piezoelectric response", "method": {"name": "r²SCAN+rVV10, from the Berry phases and stresses of strained cells, the Born charges and the vibrations at Γ, at 0 K, with the response to a field in r²SCAN", "program": "dft", "known_error": "In our tests of r²SCAN on three crystals like wurtzite, d₃₃ was 2 to 20% from the measured one, and a soft crystal's coefficients, or those whose electrons' and atoms' parts largely cancel, can be much further off."}, "notes": ["The coefficients are the independent ones of one domain, in Voigt's notation, with x along a and y in the plane of a and b. e is for a held strain, and d for a free crystal. Both change sign in the inverted crystal.", "The values leave out spin–orbit coupling."], "caution": "Some of these results are doubtful; see the notes after them.", "values": {"largest_longitudinal_e_C_per_m2": 0.12, "largest_longitudinal_d_pC_per_N": 4.0, "largest_shear_d_pC_per_N": null, "size_of_hydrostatic_d_pC_per_N": 1.3, "largest_longitudinal_g_mV_m_per_N": 37.8, "largest_thickness_coupling_k2_percent": 0.3, "largest_shear_thickness_coupling_k2_percent": 1.3, "largest_clamped_film_e31f_C_per_m2": 0.27, "largest_harvesting_figure_GPa": 0.58, "e_C_per_m2": {"e14": -0.22, "e16": 0.1, "e21": 0.11, "e22": -0.01, "e23": -0.02, "e25": 0.01, "e34": 0.02, "e36": 0.13}, "d_pC_per_N": null, "elastic_constants_GPa": {"C11": 58.2, "C12": 24.3, "C13": 31.6, "C22": 48.2, "C23": 22.9, "C33": 69.9, "C44": 8.1, "C55": 13.6, "C66": 8.8, "C15": -13.5, "C25": 2.4, "C35": -8.5, "C46": -3.9}}, "structure": {"cell": {"a": 10.112, "b": 8.171, "c": 6.518, "beta": 129.05}, "sites": [["Ba", "2a", 0, 0, 0], ["Au", "2b", 0, 0.325, 0.5], ["Au", "2b", 0, 0.6818, 0.5], ["Ge", "2a", 0, 0.4899, 0], ["Se", "4c", 0.1812, 0.6623, 0.3743], ["S", "4c", 0.164, 0.3319, 0.96]], "relaxed_in": "r²SCAN+rVV10", "starting_structure": "a calculated one from the Open Quantum Materials Database"}, "ground_state": {"method": "r²SCAN+rVV10", "program": "dft", "energy_above_hull_meV_per_atom": 30, "magnetic_order": "none"}, "notes_on_the_results": {"notes": ["Strain coefficients, for a free crystal, as calculated but too unsure to count: d₁₄ = −27.7, d₁₆ = −1.4, d₂₁ = 4.7, d₂₂ = −2.3, d₂₃ = −1.0, d₂₅ = 5.5, d₃₄ = 12.3 and d₃₆ = 19.7 pC/N.", "The longitudinal e is largest in size along (x, y, z) = (−0.79, 0.57, 0.21), at +0.12 C/m². Of that, +0.23 comes from the electrons with the atoms held, and −0.11 from the atoms' shifts, to which the vibration at 365 cm⁻¹ (68% S and 32% Ge, by kinetic energy) gives −0.18.", "A plate's most nearly longitudinal thickness vibration has a coupling k² of up to 0.3%, with the plate's normal along (x, y, z) = (0.76, 0.65, 0.00). Along it, the static permittivity with the cell held is 13.1, and the stiffness against stretching is 48 GPa. A shear thickness vibration's k² is up to 1.3%, with the normal along (x, y, z) = (0.51, 0.80, 0.32). Its motion is along (x, y, z) = (−0.64, 0.15, 0.76), with an e of 0.14 C/m² in size and a stiffness at zero field of 14.0 GPa. The static permittivity along that normal is 11.4.", "In a film that its substrate holds in the plane, the transverse coefficient e₃₁,f, which is the charge on its faces for a stretch in the plane, is up to 0.27 C/m² in size, with the film's normal along (x, y, z) = (−0.84, 0.49, 0.23). With that normal, e₃₁,f is −0.27 C/m² for a stretch along (x, y, z) = (−0.16, −0.63, 0.76), against +0.05 for one across that. Of the −0.27, −0.05 comes from the electrons with the atoms held, and −0.22 from the atoms' shifts, to which the vibration at 29 cm⁻¹ (61% Ba, 21% Au and 11% Se, by kinetic energy) gives −0.31. The harvesting figure e₃₁,f²/ε is up to 0.58 GPa, with the normal along (x, y, z) = (−0.79, 0.56, 0.25), where the film's relative permittivity is 13.6.", "The strain coefficients d are too unsure to count one by one, since together they would change by more than a quarter with C₁₁, C₂₂, … C₆₆ each 1 GPa stiffer and the vibrations stiffer by their likely error. Most of that change comes from the vibrations, the lowest of which is at 29 cm⁻¹. So stiffened, the largest shear coefficient would be 15.9 pC/N. The largest longitudinal d is less sensitive, and is 4.0 pC/N in size, with the field along (x, y, z) = (−0.13, 0.53, 0.84). A plate's largest voltage coefficient g is less sensitive, and is 37.8 mV m/N in size, with the field along (x, y, z) = (−0.11, 0.56, 0.82). The hydrostatic coefficient, which is the polarisation that an equal pressure on all sides gives, is less sensitive, and is 1.3 pC/N in size. For a field along the polar axis, in whichever sense gives the larger result, the least of the three principal strain coefficients is −2.3 pC/N.", "Those oversensitive figures came out as follows: the largest shear coefficient 31.6 pC/N.", "The remaining notes are on the crystal's structure and ground state.", "At its size, the gap in r²SCAN+rVV10 is typically 20 to 40% too narrow, by our tests, and can be under half the real one."]}, "run_times": {"this_property": ["r²SCAN+rVV10 finite-difference Γ-point phonons with their ground state, 2 runs (8 atoms): 4.0 min (108 k-points) and 11 min (448 k-points) on 16 vCPUs (Intel Xeon).", "r²SCAN DFPT permittivity and Born charges with their ground state (8 atoms, 108 k-points, further k-points of its own for the field's response): 73 s on 16 vCPUs (Intel Xeon).", "r²SCAN+rVV10 single point with Berry-phase polarisation, 9 runs (8 atoms, 7×7×7 k-mesh): 20 to 41 s each on 16 vCPUs (Intel Xeon), summing to 4.4 min.", "Together these used 5.4 vCPU-hours."]}}